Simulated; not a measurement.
{"formula": "V3Cr", "space_group": "R-3m", "property": "magnetocrystalline anisotropy and orbital moments", "method": {"name": "r²SCAN with spin–orbit coupling, in the projected form, by second variation, summed by tetrahedra", "program": "dft", "known_error": "On 20 ferromagnetic metals in our tests, given their measured structures and orders, it had the measured easy direction for 16 and the anisotropy constant within a factor of two for 10, but another order can reverse its sign. r²SCAN has no unique form for spins that can tilt. On 60 random magnets with small cells, in the DFT code but with smearing, older PAW data and coarser k-meshes, the spin–orbit part in its multicollinear form, which we trust less, differed from the projected form's by a median of 21%, and had the other sign for 6. In the projected form, second variation came within 10% of self-consistent runs for 56 of the 58 of those that had both."}, "notes": ["The remaining notes are on the crystal's structure and ground state.", "r²SCAN can give a metal moments that are too large, or that the real one lacks, and can choose the wrong order."], "caution": "The crystal's structure or ground state is in some doubt; see the notes after the results.", "values": {"anisotropy_constant_MJ_per_m3": 0.24, "anisotropy_energy_meV_per_magnetic_atom": 0.026, "easy_axis": "c", "direction_is_clear_of_the_k_point_error": true, "orbital_moments_μB": {"spins along c": {"V2": -0.013, "Cr": -0.011}, "spins along a": {"V2": -0.013, "Cr": -0.013}}}, "structure": {"cell": {"a": 4.081, "c": 10.854}, "sites": [["V", "3a", 0, 0, 0], ["V", "6c", 0, 0, 0.2508], ["Cr", "3b", 0, 0, 0.5]], "relaxed_in": "r²SCAN", "starting_structure": "a calculated one from the Alexandria database"}, "ground_state": {"method": "r²SCAN", "program": "dft", "energy_above_hull_meV_per_atom": null, "magnetic_order": "antiferromagnetic"}, "notes_on_the_results": {"notes": ["In the calculated order, spins are opposed in all of the Cr–V2 pairs at 2.53 Å and in none at 2.71 Å. An element's sites are numbered as they come in the structure. The real crystal's pattern can be another.", "Spin–orbit coupling is added to the collinear state by second variation. In r²SCAN the spin moments within atomic spheres are V2 ±0.92, Cr ±1.72 μB. The magnetic atoms are taken to be those of V2 and Cr.", "The easy axis is c. Spins at right angles to it, along a, cost 0.0265 meV per magnetic atom more, so K = 0.244 MJ/m³, to within about 0.003 from the k-points and how they are summed.", "In meV per magnetic atom, the energy along a less that along c is made of +0.0109 from spin–orbit coupling in second variation with smearing, +0.0005 from removing the smearing and +0.0150 from the dipolar fields between the atoms (without a sample's shape). Half the change in each element's spin–orbit energy is V +0.0122, Cr −0.0013. That splits what two elements cause together equally between them, and would add up to the first part if second order were exact.", "Orbital moments are means over a site's atoms, projected on orthogonalised (Löwdin) atomic orbitals, in second variation, and positive where parallel to the atom's spin.", "The dipolar part is summed over the spin density of the run without spin–orbit coupling. It leaves out each atom's field on itself, taking an atom to be all the points that lie nearest to it. With touching spheres as the atoms, it would be +0.0155 meV per magnetic atom, in place of +0.0150.", "In its projected form, r²SCAN sees the spin density only along the direction that is being tested, so a tilt of the spins away from that direction has no exchange field.", "The finest k-mesh has 3,136 points. The directions' energies are summed on it by tetrahedra, which have no smearing but converge more slowly with the k-mesh. The density, the spin and orbital moments and the elements' shares have a Gaussian smearing of 0.1 eV. The PAW data and the cutoff, of 528 eV, are the defaults of the DFT code.", "The anisotropy is for 0 K, and includes the dipolar energy. We haven't tested the orbital moments against measurements. The anisotropy belongs to the distorted crystal, and can be quite different in space group Fm-3m, with which the relaxation began.", "The remaining notes are on the crystal's structure and ground state.", "The crystal's relaxation began in space group Fm-3m with 4 atoms in the primitive cell, and didn't keep that symmetry.", "Against the structure on which the magnetic orders were first compared, the lowest one's relaxation strains the crystal by up to 6.1%.", "The energy above the hull isn't given."]}, "run_times": {"this_property": ["r²SCAN single point (8 atoms, 392 k-points, spin-polarised): 25 s on 4 vCPUs (Intel Xeon).", "NumPy and SciPy, dipolar sum over the spin density: 5 s on 4 vCPUs (Intel Xeon).", "r²SCAN single point with force-theorem magnetic anisotropy, continued from the converged state, 2 runs (8 atoms, 392 k-points, spin-polarised): 55 s and 3.4 min (3,136-point k-mesh for the non-self-consistent bands) on 4 vCPUs (Intel Xeon).", "Together these used 19 vCPU-minutes."]}}